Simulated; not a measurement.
{"formula": "La4SnSe2S", "space_group": "Imma", "property": "band gap", "method": {"name": "HSE06, without phonons or spin–orbit coupling, but for the values that name the coupling", "program": "dft", "known_error": "In our tests HSE06 closed several narrow gaps, of up to 0.3 eV, and an optical one of 0.75 eV. A zero can also be false where the real crystal has a lower symmetry."}, "notes": ["The calculation keeps the crystal's symmetry, so it could miss a gap that needs orbitals or charges to order, or atoms to pair."], "structure": {"cell": {"a": 8.683, "b": 8.765, "c": 12.347}, "sites": [["La", "8h", 0, 0.0084, 0.7476], ["La", "8i", 0.2435, 0.25, 0.5039], ["Sn", "4a", 0, 0, 0], ["Se", "4b", 0, 0, 0.5], ["Se", "4c", 0.25, 0.25, 0.25], ["S", "4d", 0.25, 0.25, 0.75]], "relaxed_in": "r²SCAN+rVV10", "starting_structure": "a calculated one from the Alexandria database"}, "values": {"band_gap_eV": 0.0, "band_gap_with_spin_orbit_eV": 0.0}, "ground_state": {"method": "r²SCAN+rVV10", "program": "dft", "energy_above_hull_meV_per_atom": 32, "band_gap_eV": 0.0, "band_gap_with_spin_orbit_eV": 0.0, "magnetic_order": "none"}, "notes_on_the_results": {"notes": ["When HSE06 is made self-consistent with spin–orbit coupling, there is still no gap."]}, "run_times": {"this_property": ["HSE06 single point with band energies (16 atoms, 3×3×3 k-mesh, bands at 12 k-points): 94 s on 16 vCPUs (Intel Xeon).", "r²SCAN+SOC single point with band energies (16 atoms, 72 k-points, with a search for the band edges over many further k-points): 1.9 min on 16 vCPUs (Intel Xeon).", "HSE06+SOC single point with band energies (16 atoms, 3×3×3 k-mesh, bands at 5 k-points): 11 min on 16 vCPUs (Intel Xeon).", "r²SCAN single point (16 atoms, 3×3×3 k-mesh): 20 s on 4 vCPUs (Intel Xeon).", "r²SCAN single point (16 atoms, 192 k-points): 19 s on 16 vCPUs (Intel Xeon).", "r²SCAN single point with band energies (16 atoms, 5×5×5 k-mesh, bands at 95 k-points): 43 s on 16 vCPUs (Intel Xeon).", "Together these used 4.3 vCPU-hours."]}}